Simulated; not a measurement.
{"formula": "Ca2Pd3P", "space_group": "R-3m", "property": "orbital make-up of the electronic states", "method": {"name": "r²SCAN, with Löwdin's projections of the states", "program": "our DFT code", "known_error": "In our tests on 61 crystals, our DFT code and VASP agreed within 0.05 eV on a centre and 1 point on a share nine times in ten, but another choice of orbitals often changes a share by 10 to 60% of itself, and typically moves a centre by 0.1 eV, or by 0.3 for an early metal's d and 0.7 for a metal's p."}, "notes": ["Our DFT code projects the states on free atoms' orbitals, made orthogonal by Löwdin's method, and our own script averages over energy, so counts and shares are approximate.", "A shell's centre is the mean energy of the middle 80% of its filled states, over all its element's atoms, and its marks are the means around their 10% and 90% points. Its count includes its share of the bonds, so a formally empty shell has one too.", "Energies are from the Fermi level, and states are counted down to −12 eV, or −17 for P 3p. A shell may have gaps between its marks, so its centre is a mean and needn't be a level. Weight in a distant band can pull a mark far out, and the centre too.", "Densities of states are of both spins, and are converged to about 5%, except beside narrow peaks and in dips. Those at the Fermi level are averaged over about 0.1 eV, so beside a steep edge they take in its tail.", "The rest of the states lies in shells that aren't named, such as most elements' outer s, or in no orbital, as between the atoms. Most metals' empty p shells aren't projected on, so their neighbours' counts and shares take in part of that weight.", "The empty d shell of Ca is projected on for the shares, and not for the counts.", "The d shell of Ca is wide enough to take in part of the neighbours' states, so its weight at the Fermi level can be too high."], "values": {"filled_shells": {"Pd 4d": {"electrons_per_atom": 9.4, "centre_eV": -3.52, "lower_mark_eV": -5.1, "upper_mark_eV": -2.0}, "P 3p": {"electrons_per_atom": 4.0, "centre_eV": -4.33, "lower_mark_eV": -6.3, "upper_mark_eV": -1.3}}, "states_at_the_fermi_level_per_eV_per_atom": 0.44, "mean_states_per_eV_per_atom_in_ranges_from_the_fermi_level": {"−1.5 to 0 eV": 0.34, "−0.3 to 0 eV": 0.38, "0 to 0.3 eV": 0.54, "0 to 1.5 eV": 0.47}, "shares_at_the_fermi_level_percent": {"Ca 3d": 32, "Pd 4d": 20, "P 3p": 10, "the rest": 38}, "states_at_the_fermi_level_per_eV_per_atom_of_its_element": {"Ca 3d": 0.42, "Pd 4d": 0.18, "P 3p": 0.27}}, "structure": {"cell": {"a": 5.522, "c": 12.219}, "sites": [["Ca", "6c", 0, 0, 0.373], ["Pd", "9d", 0.5, 0, 0.5], ["P", "3a", 0, 0, 0]], "relaxed_in": "r²SCAN", "starting_structure": "a calculated one from the Alexandria database"}, "ground_state": {"method": "r²SCAN", "program": "our DFT code", "energy_above_hull_meV_per_atom": 114, "magnetic_order": "none"}, "notes_on_the_results": {"notes": ["Within 1.5 eV of the Fermi level the density of states, per eV and atom and averaged over about 0.1 eV, is highest (0.56) at +0.15 eV. Within 1.5 eV of the Fermi level it is lowest (0.26) at −0.70 eV."]}, "run_times": {"this_property": ["Our DFT code, r²SCAN single point with density of states, 2 runs (6 atoms, 8×8×8 k-mesh, 15×15×15 k-mesh for the density of states): 10 to 17 s each on 16 vCPUs.", "Of these, the runs added for the analysis of the shells (methods run: r²SCAN) used 2.7 vCPU-minutes.", "Of these, the runs added for the analysis of the Fermi level (methods run: r²SCAN) used 4.5 vCPU-minutes.", "A calculation may also rest on runs that weren't added for it."]}}